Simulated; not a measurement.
{"formula": "Ba2V2O7", "space_group": "P-1", "property": "Bader charges", "method": {"name": "r²SCAN, with Bader's analysis of the density", "program": "our DFT code", "known_error": "In our tests on over 100 crystals, our DFT code's and VASP's mean charges of an element differed by 0.01 e in the median, and by about 0.3 e at most, in perchlorates, where our DFT code's match a calculation with all the electrons."}, "notes": ["Sites are numbered by element in the order of the structure's list, and are given only where an element's atoms differ by 0.05 e or more.", "A Bader charge is not an oxidation state: in a salt it's usually smaller, and in an alloy it also counts how the atoms share the space.", "Our own script averages the atoms' charges, and gives any maximum of the density on a bond between two like atoms of a non-metal or metalloid to those atoms.", "The remaining notes are on the crystal's structure and ground state.", "A crystal with this formula and space group has been made, but this one began from another, predicted structure, and needn't have the same arrangement of atoms.", "In our tests on thirteen oxides of pentavalent V, the gap in r²SCAN was from 13% narrower than the measured one to 30% wider, and more often wider."], "caution": "The crystal's structure or ground state is in some doubt; see the notes after the results.", "structure": {"cell": {"a": 7.105, "b": 7.378, "c": 7.632, "alpha": 89.06, "beta": 63.13, "gamma": 84.05}, "sites": [["Ba", "2i", 0.1986, 0.4334, 0.2257], ["Ba", "2i", 0.2591, 0.8558, 0.8059], ["V", "2i", 0.2126, 0.947, 0.3433], ["V", "2i", 0.3324, 0.339, 0.7347], ["O", "2i", 0.0357, 0.8978, 0.6071], ["O", "2i", 0.1516, 0.2315, 0.9286], ["O", "2i", 0.2174, 0.4335, 0.5983], ["O", "2i", 0.2221, 0.7986, 0.1799], ["O", "2i", 0.3699, 0.1104, 0.2334], ["O", "2i", 0.3984, 0.5082, 0.8406], ["O", "2i", 0.4453, 0.8187, 0.4017]], "relaxed_in": "r²SCAN", "starting_structure": "a guess, made by putting other elements into another crystal's structure, and relaxing or resizing it with learned potentials"}, "values": {"mean_charges_e": {"Ba": 1.66, "V": 2.26, "O": -1.12}, "charges_of_unlike_sites_e": {"V1": 2.29, "V2": 2.24, "O1": -1.18, "O2": -1.15, "O3": -1.12, "O4": -1.01, "O5": -1.06, "O6": -1.16, "O7": -1.18}, "mean_basin_volumes_Å3": {"Ba": 24.1, "V": 7.4, "O": 16.3}}, "ground_state": {"method": "r²SCAN", "program": "our DFT code", "energy_above_hull_meV_per_atom": 48, "magnetic_order": "none"}, "notes_on_the_results": {"notes": ["The remaining notes are on the crystal's structure and ground state.", "The crystal lies 48 meV per atom above another structure of this formula, one from the Materials Project in space group P-1 too but with its atoms arranged differently."]}, "run_times": {"this_property": ["Our DFT code, r²SCAN single point with Bader charges (22 atoms, 120 k-points): 19 s on 16 vCPUs (AMD EPYC)."]}}